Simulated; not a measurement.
{"formula": "C32H22F10N2O6", "space_group": "P-1", "property": "effective masses", "method": {"name": "r²SCAN+rVV10 without spin–orbit coupling or phonons, as the bare bands' conductivity masses, averaged over each edge's carriers at 300 K", "program": "The DFT code and BoltzTraP2 26.3.1"}, "notes": ["A carrier's mass is the harmonic mean over directions.", "The distance to the next band is the least at one k-point, among the states within 0.1 eV of the edge.", "A density-of-states mass gives the effective density of states at 300 K, and can lie under the conductivity mass where a band isn't parabolic.", "Values are capped at 50 mₑ. A heavier mass is only rough, and the interpolation's noise can make it far too light.", "Coordinates of k are in the reciprocal axes of the conventional cell.", "The remaining notes are on the crystal's structure and ground state.", "In a crystal of molecules, the gap in r²SCAN+rVV10 was typically 35 to 45% narrower than by G₀W₀ in our tests."], "values": {"electron_mass_mₑ": 24, "electron_masses_by_direction_mₑ": {"at 27° from [110]": 13, "at 6° from [10−1]": 33, "at 25° from [1−11]": "over 50"}, "electron_density_of_states_mass_mₑ": 9.4, "effective_density_of_conduction_states_at_300_K_per_cm3": 7.2e+20, "conduction_bottom_at": "zone-boundary point k = (0, 0.5, 0)", "distance_to_the_next_conduction_band_eV": 0.4, "hole_mass_mₑ": 7.0, "hole_masses_by_direction_mₑ": {"at 26° from [111]": 4.2, "at 17° from [1−1−1]": 6.2, "at 26° from [1−11]": 32}, "hole_density_of_states_mass_mₑ": 5.7, "effective_density_of_valence_states_at_300_K_per_cm3": 3.4e+20, "valence_top_at": "zone-boundary point k = (0, 0, 0.5)", "distance_to_the_next_valence_band_eV": 0.0}, "structure": {"cell": {"a": 6.754, "b": 8.223, "c": 13.273, "alpha": 91.39, "beta": 106.18, "gamma": 90.93}, "sites": [["C", "2i", 0.0173, 0.0225, 0.058], ["C", "2i", 0.1556, 0.247, 0.1858], ["C", "2i", 0.1639, 0.1621, 0.2767], ["C", "2i", 0.2057, 0.4133, 0.1925], ["C", "2i", 0.2201, 0.2439, 0.374], ["C", "2i", 0.2364, 0.1508, 0.4716], ["C", "2i", 0.2378, 0.4296, 0.8673], ["C", "2i", 0.2594, 0.4963, 0.2893], ["C", "2i", 0.2653, 0.4104, 0.3795], ["C", "2i", 0.2574, 0.5908, 0.71], ["C", "2i", 0.2859, 0.5798, 0.8182], ["C", "2i", 0.3129, 0.6747, 0.296], ["C", "2i", 0.2942, 0.7344, 0.6652], ["C", "2i", 0.3547, 0.7216, 0.8796], ["C", "2i", 0.3646, 0.8714, 0.7282], ["C", "2i", 0.3961, 0.8647, 0.8357], ["H", "2i", 0.1226, 0.2407, 0.0254], ["H", "2i", 0.1276, 0.0334, 0.272], ["H", "2i", 0.1474, 0.0365, 0.4544], ["H", "2i", 0.184, 0.2215, 0.5295], ["H", "2i", 0.1988, 0.4778, 0.1215], ["H", "2i", 0.1786, 0.207, 0.8428], ["H", "2i", 0.2481, 0.7323, 0.2212], ["H", "2i", 0.2567, 0.7367, 0.356], ["H", "2i", 0.3041, 0.4747, 0.4552], ["H", "2i", 0.3969, 0.1208, 0.5085], ["H", "2i", 0.48, 0.6947, 0.317], ["O", "2i", 0.0287, 0.0744, 0.8822], ["O", "2i", 0.207, 0.4294, 0.9535], ["O", "2i", 0.2301, 0.2968, 0.808], ["N", "2i", 0.1005, 0.1719, 0.085], ["F", "2i", 0.1888, 0.4654, 0.6436], ["F", "2i", 0.2607, 0.7415, 0.5616], ["F", "2i", 0.3851, 0.7245, 0.9829], ["F", "2i", 0.4016, 0.0092, 0.6864], ["F", "2i", 0.4688, 0.9965, 0.8954]], "relaxed_in": "r²SCAN+rVV10", "starting_structure": "a measured one from the Crystallography Open Database"}, "ground_state": {"method": "r²SCAN+rVV10", "program": "dft", "energy_above_hull_meV_per_atom": 299, "magnetic_order": "none"}, "notes_on_the_results": {"notes": ["Electrons, whose edge lies at the zone-boundary point k = (0, 0.5, 0): 12.7 mₑ at 27° from [110], 32.8 at 6° from [10−1] and 70 at 25° from [1−11], with a harmonic mean of 24.3. Their density-of-states mass, with all bands and valleys, is 9.38 mₑ. At the edge's own wavevector, the next band lies 0.49 eV higher. Among the states within 0.1 eV of the edge, that vertical distance falls to about 0.40 eV.", "The remaining notes are on the crystal's structure and ground state.", "Its volume ends 6% smaller than in the measured structure from which it began. The calculation leaves out thermal and zero-point expansion."], "on_the_method": {"known_error": "We have no test on crystals of molecules or on bands as narrow as its electrons' and holes', whose masses depend strongly on the functional, and whose real carriers often hop as small polarons."}}, "run_times": {"this_property": ["r²SCAN+rVV10 single point with band energies, 5 runs (72 atoms, 18 k-points): from 13 s (bands at 46 k-points) to 1.8 min (bands at 278 k-points) on 16 vCPUs, summing to 4.3 min.", "BoltzTraP2, band interpolation and Boltzmann transport (72 atoms, 6 bands, 327 irreducible k-points): 4 s on 4 vCPUs (AMD EPYC).", "Together these used 70 vCPU-minutes."]}}